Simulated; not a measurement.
{"formula": "Ca2MgAu3Al4", "space_group": "P-4m2", "property": "relaxed structure and formation energy", "method": {"name": "r²SCAN", "program": "our DFT code", "known_error": "On alloys and other crystals with few anions or none in our tests, it missed measured formation enthalpies by 0.05 eV per atom and volumes by 1.5% on average. Its competing phases and elements may have used any of our builds. Put on one zero, their energies agreed within 0.13 meV per atom in nine of ten, but about one magnetic run in fifty ended in another state."}, "notes": ["A learned potential took the relaxation's first steps, and DFT finished it. No distortion of lower symmetry was looked for, except any that an order of spins or orbitals brings, so the crystal may be unstable against one.", "The values with spin–orbit coupling rest on a further run, with no atom moved. All the others leave it out. In our tests on six compounds, our DFT code and VASP differed by 0.01 eV per atom on average in the coupling's effect on the formation energy.", "The hull is built from a list of measured and predicted phases of these elements, in the same method. Most of those were relaxed by a learned potential and then loosely by DFT, which in a few left the potential's cell as it was.", "In our tests the cohesive energies of 22 transition metals missed by 0.4 eV per atom on average, and a compound carries its elements' errors in proportion.", "The states at the Fermi level are averaged over about 0.1 eV.", "A label such as Au1 counts that element's sites, in the structure's order.", "The formation energy is relative to fcc Ca, hcp Mg, fcc Au and fcc Al.", "Our list of phases has no other structure of this formula, so none was compared."], "values": {"formation_energy_eV_per_atom": -0.574, "energy_above_hull_meV_per_atom": 62, "cohesive_energy_eV_per_atom": 3.62, "band_gap_eV": 0.0, "states_at_fermi_level_per_eV_per_atom": 0.48, "unenhanced_sommerfeld_coefficient_mJ_per_K2_per_mol_of_atoms": 1.12, "density_g_per_cm3": 6.5, "volume_Å3_per_atom": 20.52, "magnetic_order": "none", "formation_energy_with_spin_orbit_eV_per_atom": -0.601, "band_gap_with_spin_orbit_eV": 0.0, "states_at_fermi_level_with_spin_orbit_per_eV_per_atom": 0.46, "dimensions_of_bonding": 3, "is_polar": false, "nearest_neighbours_Å": {"Au–Al": 2.51, "Mg–Al": 2.71, "Ca–Al": 3.26}, "neighbours": {"Ca": "8 Al (4 at 3.26 and 4 at 3.47 Å), 6 Au (4 at 3.27 and 2 at 3.60 Å) and 2 Mg at 3.60 Å", "Mg": "4 Al at 2.71 Å, 4 Au at 3.02 Å and 4 Ca at 3.60 Å [distorted cuboctahedron]", "Au1": "4 Al at 2.71 Å, 4 Mg at 3.02 Å and 4 Ca at 3.60 Å [distorted cuboctahedron]", "Au2": "5 Al (1 at 2.51 and 4 at 2.59 Å) and 4 Ca at 3.27 Å", "Al1 and Al2": "4 Au at 2.59 Å, 4 Al at 3.02 Å and 4 Ca at 3.47 Å [distorted cuboctahedron]", "Al3": "3 Au (1 at 2.51 and 2 at 2.71 Å), 2 Mg at 2.71 Å and 4 Ca at 3.26 Å"}, "lowest_mixture_of_other_formulas": [{"formula": "Ca2Au3Al4", "space_group": "Pnma", "share_of_atoms": 0.6, "formation_energy_eV_per_atom": -0.687, "structure_is_by_analogy": true}, {"formula": "CaAuAl2", "space_group": "Cmcm", "share_of_atoms": 0.267, "formation_energy_eV_per_atom": -0.62, "structure_is_by_analogy": true}, {"formula": "Mg3Au", "space_group": "P6_3cm", "share_of_atoms": 0.133, "formation_energy_eV_per_atom": -0.434, "structure_is_from": "the Materials Project"}], "energy_above_that_mixture_meV_per_atom": 62}, "structure": {"cell": {"a": 4.266, "c": 11.273}, "sites": [["Ca", "2g", 0, 0.5, 0.2578], ["Mg", "1a", 0, 0, 0], ["Au", "1b", 0.5, 0.5, 0], ["Au", "2g", 0, 0.5, 0.6301], ["Al", "1c", 0.5, 0.5, 0.5], ["Al", "1d", 0, 0, 0.5], ["Al", "2g", 0, 0.5, 0.8524]], "relaxed_in": "r²SCAN", "before_relaxation": {"source": "a calculated one from the Alexandria database", "space_group": "P-4m2", "cell": {"a": 4.266, "c": 11.491}, "sites": [["Ca", "2g", 0, 0.5, 0.2584], ["Mg", "1a", 0, 0, 0], ["Au", "1b", 0.5, 0.5, 0], ["Au", "2g", 0, 0.5, 0.6321], ["Al", "1c", 0.5, 0.5, 0.5], ["Al", "1d", 0, 0, 0.5], ["Al", "2g", 0, 0.5, 0.8518]]}}, "notes_on_the_results": {"notes": ["No lower state came from starting with parallel spins."]}, "run_times": {"relaxation_and_ground_state": ["The learned potential PET-MAD, first guess at the structure, which DFT may not use (10 atoms): 9 s on 4 vCPUs (Intel Xeon).", "Our DFT code, r²SCAN single point, 5 runs (10 atoms): from 12 s (144 k-points, light settings) to 21 s (384 k-points) on 4 vCPUs (AMD EPYC), summing to 85 s.", "Our DFT code, r²SCAN relaxation (10 atoms, 196 k-points, 5 steps): 10 s on 16 vCPUs (AMD EPYC).", "Our DFT code, r²SCAN single point with band energies (10 atoms, 256 k-points, bands at 121 k-points): 14 s on 16 vCPUs (AMD EPYC).", "Our DFT code, r²SCAN single point with density of states (10 atoms, 147 k-points, 1,176-point k-mesh for the density of states): 10 s on 16 vCPUs (AMD EPYC).", "Our DFT code, r²SCAN+SOC single point with density of states (10 atoms, 147 k-points, 1,176-point k-mesh for the density of states): 36 s on 16 vCPUs (AMD EPYC).", "Together these used 25 vCPU-minutes."]}}